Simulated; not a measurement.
{"formula": "CoSc2TiO6", "space_group": "R3", "property": "refractive index and optical absorption", "method": {"name": "r²SCAN+U by independent particles, moved to HSE06's gap, without excitons, local fields, phonons or spin–orbit coupling", "program": "dft", "known_error": "We have no test on magnets, and in our tests on 54 other crystals with direct gaps over 1.2 eV, it missed the refractive index measured below the gap by 3% on average."}, "notes": ["In a magnet one shift for all transitions is crude, and those within an ion's own shell, which colour many such crystals, are missing.", "The onsets share the error of HSE06's gap. In our tests on 44 magnetic insulators of 3d metals, HSE06 missed the measured gap, mostly an edge of absorption, by 0.7 eV on average, and was usually too wide.", "The remaining notes are on the crystal's structure and ground state.", "In our tests on oxides, the gap in r²SCAN with a U missed measured ones by 0.5 eV on average, and was about as often too wide as too narrow.", "r²SCAN+U can choose the wrong magnetic order, or give one to a crystal that really has none."], "structure": {"cell": {"a": 5.218, "c": 14.017}, "sites": [["Co", "3a", 0, 0, 0], ["Sc", "3a", 0, 0, 0.2162], ["Sc", "3a", 0, 0, 0.7144], ["Ti", "3a", 0, 0, 0.5065], ["O", "9b", 0.0029, 0.7104, 0.6072], ["O", "9b", 0.0066, 0.3671, 0.7787]], "relaxed_in": "r²SCAN+U (U = 2.3 eV on Co and 1.4 eV on Ti)", "starting_structure": "a calculated one from the Alexandria database"}, "values": {"refractive_index_at_long_wavelengths": 2.14, "electronic_permittivity": 4.59, "refractive_index_at_589_nm": 2.21, "refractive_index_at_589_nm_by_polarisation": {"across c": 2.23, "along c": 2.16}, "birefringence_at_long_wavelengths": 0.065, "birefringence_at_589_nm": 0.07, "abbe_number": 24, "onset_of_direct_absorption_at_1_per_μm_eV": 4.03, "onset_above_band_gap_eV": 0.01, "onset_of_direct_absorption_at_10_per_μm_eV": 4.34, "direct_absorption_at_589_nm_per_μm": 0, "efficiency_of_an_ideal_solar_cell_0.5_μm_thick_by_direct_absorption_percent": 0.0}, "ground_state": {"method": "r²SCAN+U", "program": "dft", "energy_above_hull_meV_per_atom": 22, "magnetic_order": "antiferromagnetic"}, "notes_on_the_results": {"notes": ["Every transition is moved up by 0.88 eV, which makes the least direct gap 4.03 eV, as in HSE06. That is also its band gap, to within 0.02 eV.", "The transition across r²SCAN+U's least direct gap is weak: its Kane energy 2|p|²/m is 0.03 eV, as a mean over polarisations (0.03 across c and 0.01 along c). The first transition at that point whose mean Kane energy is 1 eV or more lies 2.96 eV higher.", "The polarisations' onsets lie close together: their spread, from where one reaches 1 per μm to where all do, is 0.01 eV.", "Up to 11 eV, the mean ε₂, smoothed by 0.1 eV, has peaks of 2.9 at 4.7 eV, 4.4 at 5.9 eV, 6.1 at 7.5 eV and 6.3 at 8.3 eV."]}, "run_times": {"this_property": ["HSE06 single point with band energies (20 atoms, 32 k-points, bands at 2 k-points, spin-polarised): 52 s on 16 vCPUs (AMD EPYC).", "r²SCAN+U single point with independent-particle optics (20 atoms, 196 k-points, 179 bands, k·p interpolation between the k-points, spin-polarised): 76 s on 16 vCPUs (AMD EPYC).", "r²SCAN+U single point with independent-particle optics (20 atoms, 196 k-points, 1 k-point for the optics, 70 empty bands, spin-polarised): 32 s on 16 vCPUs (AMD EPYC).", "Together these used 43 vCPU-minutes."]}}